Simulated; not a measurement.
{"formula": "YBi2O4I", "space_group": "P4/mmm", "property": "electric field gradients and quadrupole couplings", "method": {"name": "r²SCAN", "program": "dft", "known_error": "In our tests on 74 crystals, 83 quadrupole couplings of various elements lay typically 10% from the measured ones, and within 25% four times in five, though small ones can be far off."}, "notes": ["The gradients are for atoms at rest. Vzz is the tensor's principal value of largest size. A coupling is the size of eQVzz/h, for the isotope's tabulated quadrupole moment Q (Stone, IAEA, INDC(NDS)-0833, 2021, and for Bi arXiv:2503.19488). The gradients are calculated with harder PAW data than usual, which can change the gradients at elements other than Bi by about a tenth.", "Spin–orbit coupling is left out, which can move the gradients at and beside Bi and I. In our tests it moved some heavy elements' by next to nothing, and Bi's in Bi₂Se₃ by over half.", "The remaining notes are on the crystal's structure and ground state.", "The gap in r²SCAN is typically 20 to 30% too narrow, by our tests.", "With spin–orbit coupling a gap in r²SCAN is usually too narrow, so it needn't be nearer the real one than the gap without."], "caution": "Some of these results are doubtful; see the notes after them.", "values": {"sites": {"Y": {"Vzz_1e21_V_per_m2": -1.44, "asymmetry": 0.0}, "Bi": {"Vzz_1e21_V_per_m2": -20.8, "asymmetry": 0.0, "Vzz_axis": "along c", "isotope": "209Bi", "quadrupole_coupling_size_MHz": 213, "highest_NQR_line_MHz": 35.4}, "O": {"Vzz_1e21_V_per_m2": 6.56, "asymmetry": 0.81, "isotope": "17O", "quadrupole_coupling_size_MHz": 4.06, "highest_NQR_line_MHz": 1.11}, "I": {"Vzz_1e21_V_per_m2": 13.9, "asymmetry": 0.0, "isotope": "127I", "quadrupole_coupling_size_MHz": 231, "highest_NQR_line_MHz": 69.4}}}, "structure": {"cell": {"a": 3.91, "c": 9.681}, "sites": [["Y", "1a", 0, 0, 0], ["Bi", "2h", 0.5, 0.5, 0.2545], ["O", "4i", 0, 0.5, 0.1418], ["I", "1b", 0, 0, 0.5]], "relaxed_in": "r²SCAN", "starting_structure": "a measured one from the Crystallography Open Database"}, "ground_state": {"method": "r²SCAN", "program": "dft", "energy_above_hull_meV_per_atom": 0, "magnetic_order": "none"}, "notes_on_the_results": {"notes": ["By Löwdin's projections, Bi's p orbital along the axis of Vzz holds 0.68 electrons, and the two across it 0.55 each on average. These counts move charge from anions to cations, so they compare only between sites with like neighbours, and to about 0.03 electron. In our tests an imbalance of under 0.2 electron followed the gradient poorly.", "Where the asymmetry is near 1, Vzz's sign and axis say little."]}, "run_times": {"this_property": ["r²SCAN single point with electric field gradients (8 atoms, 256 k-points, 800 eV cutoff): 12 s on 4 vCPUs (AMD EPYC).", "r²SCAN single point (8 atoms, 256 k-points): 8 s on 4 vCPUs (AMD EPYC).", "Together these used 80 vCPU-seconds."]}}